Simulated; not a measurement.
{"material": "amorphous Mg₀.₆Al₀.₄O₀.₈₇N₀.₂₂ on 4H-SiC", "family": "amorphous insulators on GaN and silicon carbide", "design": {"channel": "4H-SiC", "host": "Mg", "guest": "Al", "share": 0.4, "nitrogen": 0.2}, "what": "one periodic stack of amorphous Mg₀.₆Al₀.₄O₀.₈₇N₀.₂₂ and 4H-SiC(0001), with two interfaces", "formula": "Al24Mg36C120H24N16O60Si120", "method": "Quenched from the melt with the learned potential PET-MAD, and partly relaxed in r²SCAN with the channel's inner planes held. The barriers use this stack's line-up, HSE06 edges for the channel, and dielectric-dependent PBE0 edges for the vibrating glass. The channel is two mirrored halves, whose backs are capped with hydrogen and face each other across a gap.", "check_against_measurements": {"summary": "Barriers for holes were compared with 18 photoemission values from three groups, mostly of simple oxides on GaN. A change of insulator within one group's values was 0.63 eV off, against 1.03 eV for predicting no change, but among the metal oxides alone it was hardly better than predicting no change. Barriers for electrons failed the same check (1.6 eV off, no better than no change), and oxynitrides, the interface's own dipole and the other properties are unchecked.", "properties": {"barrier for holes": {"bar": "missed, with an error in a change of 0.63 eV, where 0.5 was allowed and predicting no change gives 1.03", "least_change_taken_as_resolved": "0.65 eV"}}, "failed": {"barrier for electrons": "an error in a change of 1.63 eV, against a bar of 0.50 and 1.60 for predicting no change"}}, "known_limit": "Against 12 measured cases on GaN and SiC, ten of this method's conduction edges were within about 0.8 eV, as often high as low. MgO's was about 3 eV too low, and that of an oxide of Al and Ti 1.5 eV too high. So a change in the barrier for electrons between insulators was no better than predicting none.", "caveats": ["By our own rule, a cell is partly crystallised if its cations' strongest Bragg peak is over half a perfect crystal's. Glassy ones have 0.15 to 0.4 of it, and some lie between.", "The hybrid's gaps of these glasses can miss those of real films by about 2 eV either way. Silica's is 9.9 eV against a measured 8.9 (Afanas'ev and Stesmans, 2000), and MgO's barriers on GaN are 2.3 eV for holes and 0.1 for electrons, against a measured 1.2 and 2.8 (Supardan and colleagues, 2019)."], "why_null": "On GaN, this method put the conduction edge about 3 eV too low for MgO, and 1.5 eV too high for an oxide of Al and Ti, so it gives no barrier for electrons for insulators like those.", "quench_ps": 13.8, "partly_crystallised": false, "strongest_bragg_peak_of_the_cations": 0.256, "barriers_ev": {"electrons": null, "holes": 1.389}, "r2scan_gap_at_one_k_point_ev": 2.11, "largest_force_left_ev_angstrom": 0.071, "structure_from_learned_potential": {"lattice_angstrom": [[9.228, 5.328, 0.0], [-9.228, 5.328, 0.0], [0.0, 0.0, 45.565]], "sites_fractional": [["Si", 0.0035, 0.5045, 0.6012], ["Si", 0.1661, 0.8357, 0.6013], ["Si", 0.9998, 0.0044, 0.6026], ["Si", 0.1642, 0.3341, 0.6022], ["Si", 0.3338, 0.672, 0.6013], ["Si", 0.332, 0.1704, 0.6035], ["Si", 0.5045, 0.5047, 0.6022], ["Si", 0.6691, 0.8392, 0.6006], ["Si", 0.503, 0.0088, 0.6017], ["Si", 0.6719, 0.3408, 0.6017], ["Si", 0.8324, 0.6672, 0.602], ["Si", 0.8369, 0.1752, 0.6031], ["C", 0.1688, 0.6711, 0.5871], ["C", 0.3338, 0.0033, 0.5881], ["C", 0.1656, 0.169, 0.5881], ["C", 0.3353, 0.5026, 0.5892], ["C", 0.5018, 0.8391, 0.5881], ["C", 0.5025, 0.3378, 0.5887], ["C", 0.6681, 0.6705, 0.5881], ["C", 0.8347, 0.0056, 0.5882], ["C", 0.6694, 0.173, 0.5882], ["C", 0.8356, 0.5048, 0.5874], ["C", 0.9981, 0.8356, 0.5887], ["C", 0.0022, 0.3373, 0.5873], ["Si", 0.167, 0.6674, 0.546], ["Si", 0.3334, 0.0005, 0.5466], ["Si", 0.1661, 0.1669, 0.5466], ["Si", 0.3333, 0.4999, 0.5467], ["Si", 0.5001, 0.8345, 0.5463], ["Si", 0.5002, 0.3339, 0.5467], ["Si", 0.6669, 0.6669, 0.5462], ["Si", 0.8339, 0.0015, 0.5465], ["Si", 0.6672, 0.1678, 0.5465], ["Si", 0.8336, 0.5007, 0.5461], ["Si", 0.9994, 0.8337, 0.5466], ["Si", 0.0002, 0.3335, 0.5463], ["C", 0.1667, 0.5, 0.5325], ["C", 0.3333, 0.8333, 0.5325], ["C", 0.1667, 1.0, 0.5325], ["C", 0.3333, 0.3333, 0.5325], ["C", 0.5, 0.6667, 0.5325], ["C", 0.5, 0.1667, 0.5325], ["C", 0.6667, 0.5, 0.5325], ["C", 0.8333, 0.8333, 0.5325], ["C", 0.6667, 1.0, 0.5325], ["C", 0.8333, 0.3333, 0.5325], ["C", 0.0, 0.6667, 0.5325], ["C", 0.0, 0.1667, 0.5325], ["Si", 0.1667, 0.5, 0.4909], ["Si", 0.3333, 0.8333, 0.4909], ["Si", 0.1667, 1.0, 0.4909], ["Si", 0.3333, 0.3333, 0.4909], ["Si", 0.5, 0.6667, 0.4909], ["Si", 0.5, 0.1667, 0.4909], ["Si", 0.6667, 0.5, 0.4909], ["Si", 0.8333, 0.8333, 0.4909], ["Si", 0.6667, 1.0, 0.4909], ["Si", 0.8333, 0.3333, 0.4909], ["Si", 0.0, 0.6667, 0.4909], ["Si", 0.0, 0.1667, 0.4909], ["C", 0.1667, 0.6667, 0.4771], ["C", 0.3333, 0.0, 0.4771], ["C", 0.1667, 0.1667, 0.4771], ["C", 0.3333, 0.5, 0.4771], ["C", 0.5, 0.8333, 0.4771], ["C", 0.5, 0.3333, 0.4771], ["C", 0.6667, 0.6667, 0.4771], ["C", 0.8333, 0.0, 0.4771], ["C", 0.6667, 0.1667, 0.4771], ["C", 0.8333, 0.5, 0.4771], ["C", 0.0, 0.8333, 0.4771], ["C", 0.0, 0.3333, 0.4771], ["Si", 0.1667, 0.6667, 0.4356], ["Si", 0.3333, 0.0, 0.4356], ["Si", 0.1667, 0.1667, 0.4356], ["Si", 0.3333, 0.5, 0.4356], ["Si", 0.5, 0.8333, 0.4356], ["Si", 0.5, 0.3333, 0.4356], ["Si", 0.6667, 0.6667, 0.4356], ["Si", 0.8333, 0.0, 0.4356], ["Si", 0.6667, 0.1667, 0.4356], ["Si", 0.8333, 0.5, 0.4356], ["Si", 0.0, 0.8333, 0.4356], ["Si", 0.0, 0.3333, 0.4356], ["C", 1.0, 0.5, 0.422], ["C", 0.1667, 0.8333, 0.422], ["C", 0.0, 0.0, 0.422], ["C", 0.1667, 0.3333, 0.422], ["C", 0.3333, 0.6667, 0.422], ["C", 0.3333, 0.1667, 0.422], ["C", 0.5, 0.5, 0.422], ["C", 0.6667, 0.8333, 0.422], ["C", 0.5, 1.0, 0.422], ["C", 0.6667, 0.3333, 0.422], ["C", 0.8333, 0.6667, 0.422], ["C", 0.8333, 0.1667, 0.422], ["Si", 1.0, 0.5, 0.3804], ["Si", 0.1667, 0.8333, 0.3804], ["Si", 0.0, 0.0, 0.3804], ["Si", 0.1667, 0.3333, 0.3804], ["Si", 0.3333, 0.6667, 0.3804], ["Si", 0.3333, 0.1667, 0.3804], ["Si", 0.5, 0.5, 0.3804], ["Si", 0.6667, 0.8333, 0.3804], ["Si", 0.5, 1.0, 0.3804], ["Si", 0.6667, 0.3333, 0.3804], ["Si", 0.8333, 0.6667, 0.3804], ["Si", 0.8333, 0.1667, 0.3804], ["C", 0.1667, 0.6667, 0.3666], ["C", 0.3333, 0.0, 0.3666], ["C", 0.1667, 0.1667, 0.3666], ["C", 0.3333, 0.5, 0.3666], ["C", 0.5, 0.8333, 0.3666], ["C", 0.5, 0.3333, 0.3666], ["C", 0.6667, 0.6667, 0.3666], ["C", 0.8333, 0.0, 0.3666], ["C", 0.6667, 0.1667, 0.3666], ["C", 0.8333, 0.5, 0.3666], ["C", 0.0, 0.8333, 0.3666], ["C", 0.0, 0.3333, 0.3666], ["H", 0.1667, 0.6667, 0.3431], ["H", 0.3333, 0.0, 0.3431], ["H", 0.1667, 0.1667, 0.3431], ["H", 0.3333, 0.5, 0.3431], ["H", 0.5, 0.8333, 0.3431], ["H", 0.5, 0.3333, 0.3431], ["H", 0.6667, 0.6667, 0.3431], ["H", 0.8333, 0.0, 0.3431], ["H", 0.6667, 0.1667, 0.3431], ["H", 0.8333, 0.5, 0.3431], ["H", 0.0, 0.8333, 0.3431], ["H", 0.0, 0.3333, 0.3431], ["Si", 0.9996, 0.4991, 0.0015], ["Si", 0.1656, 0.8329, 0.0014], ["Si", 0.9964, 0.0009, 0.0009], ["Si", 0.1625, 0.3329, 0.0001], ["Si", 0.3361, 0.6694, 0.0004], ["Si", 0.3238, 0.164, 0.9986], ["Si", 0.5012, 0.4972, 0.9981], ["Si", 0.6645, 0.8308, 0.9991], ["Si", 0.4987, 0.0011, 0.9991], ["Si", 0.6651, 0.3342, 0.9992], ["Si", 0.8344, 0.6668, 0.0026], ["Si", 0.83, 0.1676, 0.9994], ["C", 0.167, 0.6663, 0.0143], ["C", 0.3317, 0.9998, 0.013], ["C", 0.1624, 0.167, 0.0142], ["C", 0.3346, 0.5003, 0.0124], ["C", 0.5005, 0.8354, 0.0133], ["C", 0.4971, 0.3308, 0.0131], ["C", 0.6652, 0.6651, 0.0135], ["C", 0.8289, 0.9996, 0.0136], ["C", 0.6637, 0.1675, 0.0133], ["C", 0.8321, 0.4981, 0.014], ["C", 0.0004, 0.8346, 0.0145], ["C", 0.9971, 0.3326, 0.0142], ["Si", 0.1671, 0.6666, 0.0557], ["Si", 0.3336, 0.0005, 0.055], ["Si", 0.1662, 0.167, 0.0553], ["Si", 0.3342, 0.4999, 0.0547], ["Si", 0.5005, 0.8341, 0.0551], ["Si", 0.4995, 0.3329, 0.0547], ["Si", 0.6658, 0.6662, 0.0552], ["Si", 0.8324, 0.0, 0.0551], ["Si", 0.6659, 0.1669, 0.055], ["Si", 0.8326, 0.4988, 0.0556], ["Si", 0.0003, 0.8338, 0.0558], ["Si", 0.9994, 0.3328, 0.0555], ["C", 0.1667, 0.5, 0.069], ["C", 0.3333, 0.8333, 0.069], ["C", 0.1667, 1.0, 0.069], ["C", 0.3333, 0.3333, 0.069], ["C", 0.5, 0.6667, 0.069], ["C", 0.5, 0.1667, 0.069], ["C", 0.6667, 0.5, 0.069], ["C", 0.8333, 0.8333, 0.069], ["C", 0.6667, 1.0, 0.069], ["C", 0.8333, 0.3333, 0.069], ["C", 0.0, 0.6667, 0.069], ["C", 0.0, 0.1667, 0.069], ["Si", 0.1667, 0.5, 0.1105], ["Si", 0.3333, 0.8333, 0.1105], ["Si", 0.1667, 1.0, 0.1105], ["Si", 0.3333, 0.3333, 0.1105], ["Si", 0.5, 0.6667, 0.1105], ["Si", 0.5, 0.1667, 0.1105], ["Si", 0.6667, 0.5, 0.1105], ["Si", 0.8333, 0.8333, 0.1105], ["Si", 0.6667, 1.0, 0.1105], ["Si", 0.8333, 0.3333, 0.1105], ["Si", 0.0, 0.6667, 0.1105], ["Si", 0.0, 0.1667, 0.1105], ["C", 0.1667, 0.6667, 0.1244], ["C", 0.3333, 0.0, 0.1244], ["C", 0.1667, 0.1667, 0.1244], ["C", 0.3333, 0.5, 0.1244], ["C", 0.5, 0.8333, 0.1244], ["C", 0.5, 0.3333, 0.1244], ["C", 0.6667, 0.6667, 0.1244], ["C", 0.8333, 0.0, 0.1244], ["C", 0.6667, 0.1667, 0.1244], ["C", 0.8333, 0.5, 0.1244], ["C", 0.0, 0.8333, 0.1244], ["C", 0.0, 0.3333, 0.1244], ["Si", 0.1667, 0.6667, 0.1658], ["Si", 0.3333, 0.0, 0.1658], ["Si", 0.1667, 0.1667, 0.1658], ["Si", 0.3333, 0.5, 0.1658], ["Si", 0.5, 0.8333, 0.1658], ["Si", 0.5, 0.3333, 0.1658], ["Si", 0.6667, 0.6667, 0.1658], ["Si", 0.8333, 0.0, 0.1658], ["Si", 0.6667, 0.1667, 0.1658], ["Si", 0.8333, 0.5, 0.1658], ["Si", 0.0, 0.8333, 0.1658], ["Si", 0.0, 0.3333, 0.1658], ["C", 1.0, 0.5, 0.1795], ["C", 0.1667, 0.8333, 0.1795], ["C", 0.0, 0.0, 0.1795], ["C", 0.1667, 0.3333, 0.1795], ["C", 0.3333, 0.6667, 0.1795], ["C", 0.3333, 0.1667, 0.1795], ["C", 0.5, 0.5, 0.1795], ["C", 0.6667, 0.8333, 0.1795], ["C", 0.5, 1.0, 0.1795], ["C", 0.6667, 0.3333, 0.1795], ["C", 0.8333, 0.6667, 0.1795], ["C", 0.8333, 0.1667, 0.1795], ["Si", 1.0, 0.5, 0.221], ["Si", 0.1667, 0.8333, 0.221], ["Si", 0.0, 0.0, 0.221], ["Si", 0.1667, 0.3333, 0.221], ["Si", 0.3333, 0.6667, 0.221], ["Si", 0.3333, 0.1667, 0.221], ["Si", 0.5, 0.5, 0.221], ["Si", 0.6667, 0.8333, 0.221], ["Si", 0.5, 1.0, 0.221], ["Si", 0.6667, 0.3333, 0.221], ["Si", 0.8333, 0.6667, 0.221], ["Si", 0.8333, 0.1667, 0.221], ["C", 0.1667, 0.6667, 0.2349], ["C", 0.3333, 0.0, 0.2349], ["C", 0.1667, 0.1667, 0.2349], ["C", 0.3333, 0.5, 0.2349], ["C", 0.5, 0.8333, 0.2349], ["C", 0.5, 0.3333, 0.2349], ["C", 0.6667, 0.6667, 0.2349], ["C", 0.8333, 0.0, 0.2349], ["C", 0.6667, 0.1667, 0.2349], ["C", 0.8333, 0.5, 0.2349], ["C", 0.0, 0.8333, 0.2349], ["C", 0.0, 0.3333, 0.2349], ["H", 0.1667, 0.6667, 0.2584], ["H", 0.3333, 0.0, 0.2584], ["H", 0.1667, 0.1667, 0.2584], ["H", 0.3333, 0.5, 0.2584], ["H", 0.5, 0.8333, 0.2584], ["H", 0.5, 0.3333, 0.2584], ["H", 0.6667, 0.6667, 0.2584], ["H", 0.8333, 0.0, 0.2584], ["H", 0.6667, 0.1667, 0.2584], ["H", 0.8333, 0.5, 0.2584], ["H", 0.0, 0.8333, 0.2584], ["H", 0.0, 0.3333, 0.2584], ["Mg", 0.0839, 0.3485, 0.7695], ["Mg", 0.4933, 0.8468, 0.6615], ["Al", 0.9539, 0.945, 0.7822], ["O", 0.6582, 0.0775, 0.7977], ["Mg", 0.3346, 0.6737, 0.7098], ["O", 0.9627, 0.651, 0.6872], ["O", 0.3188, 0.3465, 0.6916], ["O", 0.6645, 0.0166, 0.6858], ["O", 0.1031, 0.7844, 0.7409], ["O", 0.542, 0.8228, 0.9036], ["N", 0.8515, 0.0311, 0.903], ["Mg", 0.3568, 0.2567, 0.7268], ["O", 0.6286, 0.892, 0.748], ["Al", 0.2171, 0.9118, 0.7142], ["Al", 0.5005, 0.7394, 0.8678], ["Al", 0.2118, 0.5462, 0.8936], ["Mg", 0.3043, 0.3721, 0.9392], ["O", 0.3461, 0.9732, 0.9006], ["O", 0.6698, 0.8366, 0.6373], ["O", 0.7211, 0.6808, 0.7513], ["Mg", 0.4756, 0.9718, 0.8195], ["N", 0.3289, 0.1727, 0.6399], ["Mg", 0.3395, 0.1312, 0.83], ["N", 0.3967, 0.3397, 0.8356], ["Mg", 0.8259, 0.9959, 0.9456], ["O", 0.7517, 0.495, 0.8628], ["O", 0.1941, 0.9675, 0.8499], ["O", 0.3629, 0.0394, 0.7959], ["Al", 0.1853, 0.38, 0.7116], ["O", 0.3506, 0.5114, 0.908], ["O", 0.155, 0.8149, 0.9644], ["O", 0.9065, 0.1704, 0.7567], ["O", 0.0832, 0.153, 0.8678], ["O", 0.6856, 0.3564, 0.6389], ["Al", 0.6674, 0.1693, 0.9462], ["Mg", 0.3415, 0.5084, 0.661], ["Mg", 0.994, 0.3384, 0.9423], ["N", 0.8873, 0.8204, 0.8581], ["O", 0.0069, 0.8243, 0.7996], ["Mg", 0.4188, 0.8789, 0.9256], ["O", 0.8333, 0.5062, 0.7421], ["Mg", 0.3212, 0.9998, 0.6588], ["Al", 0.6949, 0.5094, 0.7631], ["O", 0.3323, 0.6838, 0.964], ["O", 0.5193, 0.1523, 0.8504], ["N", 0.8413, 0.187, 0.6406], ["O", 0.0163, 0.1929, 0.6947], ["O", 0.0559, 0.0829, 0.8095], ["Mg", 0.1964, 0.8538, 0.7816], ["N", 0.5032, 0.6813, 0.6866], ["N", 0.6659, 0.3395, 0.959], ["O", 0.8421, 0.3562, 0.6832], ["Mg", 0.8356, 0.0164, 0.6618], ["Al", 0.4815, 0.2918, 0.9464], ["Mg", 0.4973, 0.3245, 0.66], ["O", 0.5724, 0.6237, 0.8615], ["N", 0.4412, 0.2721, 0.9072], ["O", 0.1591, 0.8323, 0.6374], ["O", 0.1554, 0.3345, 0.6389], ["Mg", 0.5073, 0.0344, 0.7104], ["O", 0.5904, 0.9127, 0.8511], ["O", 0.6993, 0.5097, 0.8031], ["O", 0.5206, 0.5175, 0.64], ["O", 0.1516, 0.3392, 0.9645], ["Mg", 0.7676, 0.0289, 0.8246], ["Mg", 0.5219, 0.5345, 0.8178], ["N", 0.3255, 0.848, 0.6922], ["Mg", 0.8938, 0.6368, 0.8259], ["O", 0.8433, 0.6633, 0.9663], ["Mg", 0.4869, 0.1578, 0.765], ["Mg", 0.6623, 0.8456, 0.7091], ["Mg", 0.3102, 0.6141, 0.778], ["Mg", 0.5407, 0.673, 0.9318], ["O", 0.7172, 0.6361, 0.9137], ["O", 0.065, 0.9161, 0.9092], ["Al", 0.1671, 0.6646, 0.9509], ["Mg", 0.7117, 0.3308, 0.7183], ["Mg", 0.897, 0.7508, 0.7241], ["O", 0.5115, 0.02, 0.6384], ["O", 0.962, 0.9521, 0.7438], ["N", 0.5136, 0.4888, 0.9595], ["N", 0.0317, 0.3868, 0.8989], ["Al", 0.6497, 0.7715, 0.7715], ["O", 0.3128, 0.6315, 0.8601], ["O", 0.9932, 0.0017, 0.6391], ["N", 0.8236, 0.1714, 0.9619], ["O", 0.1603, 0.4883, 0.6833], ["O", 0.4953, 0.6482, 0.7896], ["O", 0.8202, 0.1754, 0.8586], ["O", 0.509, 0.0125, 0.9622], ["Al", 0.9648, 0.208, 0.8827], ["O", 0.1777, 0.2586, 0.7426], ["O", 0.8196, 0.6545, 0.6395], ["Al", 0.8616, 0.5109, 0.659], ["Mg", 0.0296, 0.5802, 0.7259], ["O", 0.3357, 0.6777, 0.6374], ["Al", 0.7448, 0.652, 0.8747], ["O", 0.6314, 0.1266, 0.9077], ["Al", 0.6883, 0.1827, 0.6632], ["O", 0.2866, 0.7508, 0.8036], ["Al", 0.0371, 0.9322, 0.8327], ["N", 0.3112, 0.1655, 0.9617], ["Al", 0.0026, 0.1213, 0.7308], ["Al", 0.6491, 0.6928, 0.6619], ["O", 0.5381, 0.354, 0.7502], ["Al", 0.7156, 0.0748, 0.7621], ["O", 0.5581, 0.212, 0.6863], ["Al", 0.0017, 0.3539, 0.6592], ["O", 0.6402, 0.1559, 0.7415], ["Mg", 0.9057, 0.4393, 0.8704], ["N", 0.0505, 0.6203, 0.8499], ["O", 0.3484, 0.0664, 0.733], ["O", 0.7818, 0.8945, 0.796], ["Mg", 0.1691, 0.6775, 0.6611], ["O", 0.0146, 0.5102, 0.9647], ["Mg", 0.4232, 0.4113, 0.878], ["Mg", 0.1671, 0.1645, 0.6651], ["N", 0.0055, 0.5085, 0.6382], ["Mg", 0.1576, 0.817, 0.8784], ["Mg", 0.9924, 0.8321, 0.9462], ["Mg", 0.9888, 0.8326, 0.6629], ["Al", 0.1882, 0.6085, 0.8296], ["Al", 0.6999, 0.5356, 0.9453], ["O", 0.9833, 0.9865, 0.9654], ["O", 0.1641, 0.4461, 0.8089], ["Mg", 0.2546, 0.069, 0.9213], ["Al", 0.6891, 0.0186, 0.8847], ["O", 0.8066, 0.8162, 0.686], ["N", 0.191, 0.5228, 0.7407], ["O", 0.2091, 0.6913, 0.9139], ["Mg", 0.6083, 0.3533, 0.8351], ["Mg", 0.1827, 0.2784, 0.8293], ["Al", 0.9671, 0.9685, 0.8854], ["O", 0.1466, 0.9834, 0.6881], ["O", 0.6602, 0.8225, 0.9632], ["Al", 0.4863, 0.1442, 0.8881]]}, "structure_after_r2scan": {"lattice_angstrom": [[9.228, 5.328, 0.0], [-9.228, 5.328, 0.0], [0.0, 0.0, 45.565]], "sites_fractional": [["Si", 0.003, 0.5027, 0.6012], ["Si", 0.1663, 0.8332, 0.6011], ["Si", 0.0004, 0.0021, 0.6023], ["Si", 0.1643, 0.3319, 0.6017], ["Si", 0.334, 0.6692, 0.6009], ["Si", 0.3322, 0.1674, 0.6034], ["Si", 0.504, 0.5018, 0.6016], ["Si", 0.6688, 0.8363, 0.6003], ["Si", 0.5032, 0.0059, 0.6015], ["Si", 0.671, 0.3383, 0.6016], ["Si", 0.8313, 0.6651, 0.6017], ["Si", 0.8368, 0.172, 0.6028], ["C", 0.1686, 0.6689, 0.587], ["C", 0.334, 0.0009, 0.5881], ["C", 0.1661, 0.1671, 0.588], ["C", 0.335, 0.5003, 0.5888], ["C", 0.5019, 0.8368, 0.5879], ["C", 0.5022, 0.3352, 0.5885], ["C", 0.6676, 0.6683, 0.5877], ["C", 0.8348, 0.0031, 0.5881], ["C", 0.6693, 0.171, 0.5881], ["C", 0.8351, 0.5028, 0.5875], ["C", 0.9984, 0.8335, 0.5886], ["C", 0.0017, 0.3354, 0.5872], ["Si", 0.167, 0.667, 0.546], ["Si", 0.3335, 0.0001, 0.5466], ["Si", 0.1662, 0.1665, 0.5466], ["Si", 0.3334, 0.4995, 0.5466], ["Si", 0.5001, 0.8342, 0.5462], ["Si", 0.5002, 0.3334, 0.5467], ["Si", 0.6669, 0.6666, 0.5461], ["Si", 0.834, 0.0011, 0.5465], ["Si", 0.6672, 0.1676, 0.5465], ["Si", 0.8335, 0.5004, 0.5462], ["Si", 0.9994, 0.8332, 0.5466], ["Si", 0.0001, 0.3332, 0.5463], ["C", 0.1667, 0.5, 0.5325], ["C", 0.3333, 0.8333, 0.5325], ["C", 0.1667, 1.0, 0.5325], ["C", 0.3333, 0.3333, 0.5325], ["C", 0.5, 0.6667, 0.5325], ["C", 0.5, 0.1667, 0.5325], ["C", 0.6667, 0.5, 0.5325], ["C", 0.8333, 0.8333, 0.5325], ["C", 0.6667, 1.0, 0.5325], ["C", 0.8333, 0.3333, 0.5325], ["C", 0.0, 0.6667, 0.5325], ["C", 0.0, 0.1667, 0.5325], ["Si", 0.1667, 0.5, 0.4909], ["Si", 0.3333, 0.8333, 0.4909], ["Si", 0.1667, 1.0, 0.4909], ["Si", 0.3333, 0.3333, 0.4909], ["Si", 0.5, 0.6667, 0.4909], ["Si", 0.5, 0.1667, 0.4909], ["Si", 0.6667, 0.5, 0.4909], ["Si", 0.8333, 0.8333, 0.4909], ["Si", 0.6667, 1.0, 0.4909], ["Si", 0.8333, 0.3333, 0.4909], ["Si", 0.0, 0.6667, 0.4909], ["Si", 0.0, 0.1667, 0.4909], ["C", 0.1667, 0.6667, 0.4771], ["C", 0.3333, 0.0, 0.4771], ["C", 0.1667, 0.1667, 0.4771], ["C", 0.3333, 0.5, 0.4771], ["C", 0.5, 0.8333, 0.4771], ["C", 0.5, 0.3333, 0.4771], ["C", 0.6667, 0.6667, 0.4771], ["C", 0.8333, 0.0, 0.4771], ["C", 0.6667, 0.1667, 0.4771], ["C", 0.8333, 0.5, 0.4771], ["C", 0.0, 0.8333, 0.4771], ["C", 0.0, 0.3333, 0.4771], ["Si", 0.1667, 0.6667, 0.4356], ["Si", 0.3333, 0.0, 0.4356], ["Si", 0.1667, 0.1667, 0.4356], ["Si", 0.3333, 0.5, 0.4356], ["Si", 0.5, 0.8333, 0.4356], ["Si", 0.5, 0.3333, 0.4356], ["Si", 0.6667, 0.6667, 0.4356], ["Si", 0.8333, 0.0, 0.4356], ["Si", 0.6667, 0.1667, 0.4356], ["Si", 0.8333, 0.5, 0.4356], ["Si", 0.0, 0.8333, 0.4356], ["Si", 0.0, 0.3333, 0.4356], ["C", 1.0, 0.5, 0.422], ["C", 0.1667, 0.8333, 0.422], ["C", 0.0, 0.0, 0.422], ["C", 0.1667, 0.3333, 0.422], ["C", 0.3333, 0.6667, 0.422], ["C", 0.3333, 0.1667, 0.422], ["C", 0.5, 0.5, 0.422], ["C", 0.6667, 0.8333, 0.422], ["C", 0.5, 1.0, 0.422], ["C", 0.6667, 0.3333, 0.422], ["C", 0.8333, 0.6667, 0.422], ["C", 0.8333, 0.1667, 0.422], ["Si", 1.0, 0.5, 0.3804], ["Si", 0.1667, 0.8333, 0.3804], ["Si", 0.0, 0.0, 0.3804], ["Si", 0.1667, 0.3333, 0.3804], ["Si", 0.3333, 0.6667, 0.3804], ["Si", 0.3333, 0.1667, 0.3804], ["Si", 0.5, 0.5, 0.3804], ["Si", 0.6667, 0.8333, 0.3804], ["Si", 0.5, 1.0, 0.3804], ["Si", 0.6667, 0.3333, 0.3804], ["Si", 0.8333, 0.6667, 0.3804], ["Si", 0.8333, 0.1667, 0.3804], ["C", 0.1667, 0.6667, 0.3666], ["C", 0.3333, 0.0, 0.3666], ["C", 0.1667, 0.1667, 0.3666], ["C", 0.3333, 0.5, 0.3666], ["C", 0.5, 0.8333, 0.3666], ["C", 0.5, 0.3333, 0.3666], ["C", 0.6667, 0.6667, 0.3666], ["C", 0.8333, 0.0, 0.3666], ["C", 0.6667, 0.1667, 0.3666], ["C", 0.8333, 0.5, 0.3666], ["C", 0.0, 0.8333, 0.3666], ["C", 0.0, 0.3333, 0.3666], ["H", 0.1667, 0.6667, 0.3431], ["H", 0.3333, 0.0, 0.3431], ["H", 0.1667, 0.1667, 0.3431], ["H", 0.3333, 0.5, 0.3431], ["H", 0.5, 0.8333, 0.3431], ["H", 0.5, 0.3333, 0.3431], ["H", 0.6667, 0.6667, 0.3431], ["H", 0.8333, 0.0, 0.3431], ["H", 0.6667, 0.1667, 0.3431], ["H", 0.8333, 0.5, 0.3431], ["H", 0.0, 0.8333, 0.3431], ["H", 0.0, 0.3333, 0.3431], ["Si", 0.9989, 0.4968, 0.0012], ["Si", 0.1657, 0.8305, 0.001], ["Si", 0.9965, 0.9986, 0.0006], ["Si", 0.1625, 0.3316, 0.0001], ["Si", 0.3361, 0.6681, 0.0001], ["Si", 0.3234, 0.1618, 0.9982], ["Si", 0.5018, 0.4943, 0.9978], ["Si", 0.6639, 0.8277, 0.9989], ["Si", 0.499, 0.9989, 0.9991], ["Si", 0.6654, 0.3311, 0.9992], ["Si", 0.8343, 0.6648, 0.0025], ["Si", 0.8306, 0.1644, 0.9991], ["C", 0.1666, 0.6643, 0.0141], ["C", 0.3316, 0.9978, 0.0127], ["C", 0.1622, 0.1653, 0.014], ["C", 0.3352, 0.4993, 0.0121], ["C", 0.5004, 0.8334, 0.0132], ["C", 0.4972, 0.3283, 0.013], ["C", 0.6652, 0.6629, 0.0135], ["C", 0.8291, 0.9968, 0.0135], ["C", 0.6643, 0.1652, 0.0132], ["C", 0.8321, 0.4963, 0.014], ["C", 0.0007, 0.8327, 0.0143], ["C", 0.997, 0.3309, 0.0141], ["Si", 0.1669, 0.6662, 0.0556], ["Si", 0.3333, 1.0, 0.0548], ["Si", 0.1659, 0.1666, 0.0551], ["Si", 0.3343, 0.4998, 0.0546], ["Si", 0.5004, 0.8337, 0.055], ["Si", 0.4994, 0.3322, 0.0546], ["Si", 0.6657, 0.6657, 0.0551], ["Si", 0.8323, 0.9995, 0.0549], ["Si", 0.6659, 0.1665, 0.0549], ["Si", 0.8325, 0.4984, 0.0556], ["Si", 0.0004, 0.8337, 0.0557], ["Si", 0.9992, 0.3324, 0.0554], ["C", 0.1667, 0.5, 0.069], ["C", 0.3333, 0.8333, 0.069], ["C", 0.1667, 1.0, 0.069], ["C", 0.3333, 0.3333, 0.069], ["C", 0.5, 0.6667, 0.069], ["C", 0.5, 0.1667, 0.069], ["C", 0.6667, 0.5, 0.069], ["C", 0.8333, 0.8333, 0.069], ["C", 0.6667, 1.0, 0.069], ["C", 0.8333, 0.3333, 0.069], ["C", 0.0, 0.6667, 0.069], ["C", 0.0, 0.1667, 0.069], ["Si", 0.1667, 0.5, 0.1105], ["Si", 0.3333, 0.8333, 0.1105], ["Si", 0.1667, 1.0, 0.1105], ["Si", 0.3333, 0.3333, 0.1105], ["Si", 0.5, 0.6667, 0.1105], ["Si", 0.5, 0.1667, 0.1105], ["Si", 0.6667, 0.5, 0.1105], ["Si", 0.8333, 0.8333, 0.1105], ["Si", 0.6667, 1.0, 0.1105], ["Si", 0.8333, 0.3333, 0.1105], ["Si", 0.0, 0.6667, 0.1105], ["Si", 0.0, 0.1667, 0.1105], ["C", 0.1667, 0.6667, 0.1244], ["C", 0.3333, 0.0, 0.1244], ["C", 0.1667, 0.1667, 0.1244], ["C", 0.3333, 0.5, 0.1244], ["C", 0.5, 0.8333, 0.1244], ["C", 0.5, 0.3333, 0.1244], ["C", 0.6667, 0.6667, 0.1244], ["C", 0.8333, 0.0, 0.1244], ["C", 0.6667, 0.1667, 0.1244], ["C", 0.8333, 0.5, 0.1244], ["C", 0.0, 0.8333, 0.1244], ["C", 0.0, 0.3333, 0.1244], ["Si", 0.1667, 0.6667, 0.1658], ["Si", 0.3333, 0.0, 0.1658], ["Si", 0.1667, 0.1667, 0.1658], ["Si", 0.3333, 0.5, 0.1658], ["Si", 0.5, 0.8333, 0.1658], ["Si", 0.5, 0.3333, 0.1658], ["Si", 0.6667, 0.6667, 0.1658], ["Si", 0.8333, 0.0, 0.1658], ["Si", 0.6667, 0.1667, 0.1658], ["Si", 0.8333, 0.5, 0.1658], ["Si", 0.0, 0.8333, 0.1658], ["Si", 0.0, 0.3333, 0.1658], ["C", 1.0, 0.5, 0.1795], ["C", 0.1667, 0.8333, 0.1795], ["C", 0.0, 0.0, 0.1795], ["C", 0.1667, 0.3333, 0.1795], ["C", 0.3333, 0.6667, 0.1795], ["C", 0.3333, 0.1667, 0.1795], ["C", 0.5, 0.5, 0.1795], ["C", 0.6667, 0.8333, 0.1795], ["C", 0.5, 1.0, 0.1795], ["C", 0.6667, 0.3333, 0.1795], ["C", 0.8333, 0.6667, 0.1795], ["C", 0.8333, 0.1667, 0.1795], ["Si", 1.0, 0.5, 0.221], ["Si", 0.1667, 0.8333, 0.221], ["Si", 0.0, 0.0, 0.221], ["Si", 0.1667, 0.3333, 0.221], ["Si", 0.3333, 0.6667, 0.221], ["Si", 0.3333, 0.1667, 0.221], ["Si", 0.5, 0.5, 0.221], ["Si", 0.6667, 0.8333, 0.221], ["Si", 0.5, 1.0, 0.221], ["Si", 0.6667, 0.3333, 0.221], ["Si", 0.8333, 0.6667, 0.221], ["Si", 0.8333, 0.1667, 0.221], ["C", 0.1667, 0.6667, 0.2349], ["C", 0.3333, 0.0, 0.2349], ["C", 0.1667, 0.1667, 0.2349], ["C", 0.3333, 0.5, 0.2349], ["C", 0.5, 0.8333, 0.2349], ["C", 0.5, 0.3333, 0.2349], ["C", 0.6667, 0.6667, 0.2349], ["C", 0.8333, 0.0, 0.2349], ["C", 0.6667, 0.1667, 0.2349], ["C", 0.8333, 0.5, 0.2349], ["C", 0.0, 0.8333, 0.2349], ["C", 0.0, 0.3333, 0.2349], ["H", 0.1667, 0.6667, 0.2584], ["H", 0.3333, 0.0, 0.2584], ["H", 0.1667, 0.1667, 0.2584], ["H", 0.3333, 0.5, 0.2584], ["H", 0.5, 0.8333, 0.2584], ["H", 0.5, 0.3333, 0.2584], ["H", 0.6667, 0.6667, 0.2584], ["H", 0.8333, 0.0, 0.2584], ["H", 0.6667, 0.1667, 0.2584], ["H", 0.8333, 0.5, 0.2584], ["H", 0.0, 0.8333, 0.2584], ["H", 0.0, 0.3333, 0.2584], ["Mg", 0.0871, 0.3359, 0.7693], ["Mg", 0.4955, 0.8396, 0.6607], ["Al", 0.962, 0.9263, 0.7824], ["O", 0.6638, 0.0585, 0.7979], ["Mg", 0.3374, 0.6635, 0.7094], ["O", 0.9513, 0.6402, 0.688], ["O", 0.3233, 0.3378, 0.6912], ["O", 0.6642, 0.0078, 0.6853], ["O", 0.1077, 0.7713, 0.7406], ["O", 0.5429, 0.8076, 0.9037], ["N", 0.8526, 0.0111, 0.9024], ["Mg", 0.3629, 0.2489, 0.727], ["O", 0.6382, 0.8753, 0.7481], ["Al", 0.2196, 0.9009, 0.7142], ["Al", 0.5032, 0.7228, 0.8682], ["Al", 0.2138, 0.53, 0.8937], ["Mg", 0.3011, 0.3579, 0.9397], ["O", 0.3523, 0.9561, 0.9016], ["O", 0.6696, 0.8317, 0.6368], ["O", 0.7353, 0.6644, 0.7516], ["Mg", 0.4814, 0.9558, 0.8197], ["N", 0.3287, 0.1665, 0.6398], ["Mg", 0.3425, 0.1109, 0.8302], ["N", 0.4012, 0.3208, 0.8356], ["Mg", 0.825, 0.9895, 0.9453], ["O", 0.7525, 0.4761, 0.8637], ["O", 0.2007, 0.9439, 0.8499], ["O", 0.3683, 0.0209, 0.7957], ["Al", 0.1875, 0.3682, 0.7113], ["O", 0.3538, 0.4971, 0.9079], ["O", 0.155, 0.8111, 0.9639], ["O", 0.9097, 0.1563, 0.7564], ["O", 0.0853, 0.1333, 0.8676], ["O", 0.6846, 0.3516, 0.6389], ["Al", 0.6688, 0.1629, 0.9461], ["Mg", 0.3421, 0.5012, 0.6603], ["Mg", 0.9944, 0.3326, 0.9424], ["N", 0.8932, 0.8002, 0.8579], ["O", 0.0109, 0.8022, 0.7996], ["Mg", 0.4229, 0.8618, 0.9276], ["O", 0.8416, 0.477, 0.745], ["Mg", 0.3223, 0.9941, 0.6587], ["Al", 0.7057, 0.4926, 0.7639], ["O", 0.3323, 0.6851, 0.9636], ["O", 0.5227, 0.1321, 0.8506], ["N", 0.8423, 0.1823, 0.6403], ["O", 0.0216, 0.1807, 0.6951], ["O", 0.07, 0.0625, 0.8093], ["Mg", 0.2007, 0.8341, 0.7818], ["N", 0.5052, 0.6728, 0.6856], ["N", 0.6679, 0.3338, 0.9589], ["O", 0.8416, 0.3468, 0.6831], ["Mg", 0.8385, 0.0117, 0.6621], ["Al", 0.4833, 0.2843, 0.946], ["Mg", 0.4941, 0.3184, 0.6607], ["O", 0.5759, 0.608, 0.8615], ["N", 0.4469, 0.2554, 0.9069], ["O", 0.1588, 0.8271, 0.6372], ["O", 0.1558, 0.3312, 0.6383], ["Mg", 0.5071, 0.0235, 0.7097], ["O", 0.5952, 0.8956, 0.8513], ["O", 0.7035, 0.4908, 0.8038], ["O", 0.5198, 0.5125, 0.6391], ["O", 0.1527, 0.3384, 0.9645], ["Mg", 0.772, 0.0104, 0.8248], ["Mg", 0.5264, 0.5166, 0.818], ["N", 0.3263, 0.8377, 0.6914], ["Mg", 0.8956, 0.618, 0.8265], ["O", 0.843, 0.6589, 0.9663], ["Mg", 0.4887, 0.1425, 0.7648], ["Mg", 0.6624, 0.8373, 0.7081], ["Mg", 0.3191, 0.598, 0.7776], ["Mg", 0.5465, 0.6611, 0.9315], ["O", 0.7199, 0.6247, 0.9138], ["O", 0.0695, 0.9012, 0.9091], ["Al", 0.1643, 0.6588, 0.9504], ["Mg", 0.7146, 0.3141, 0.7193], ["Mg", 0.9041, 0.7467, 0.7227], ["O", 0.5133, 0.0154, 0.6381], ["O", 0.9715, 0.9406, 0.7442], ["N", 0.516, 0.4824, 0.9592], ["N", 0.0359, 0.3684, 0.8988], ["Al", 0.6602, 0.7542, 0.7712], ["O", 0.3159, 0.6164, 0.8602], ["O", 0.9945, 0.9978, 0.6388], ["N", 0.8247, 0.1653, 0.9616], ["O", 0.16, 0.4776, 0.6831], ["O", 0.5042, 0.6293, 0.7887], ["O", 0.8255, 0.1611, 0.8586], ["O", 0.5098, 0.0098, 0.9622], ["Al", 0.9689, 0.1895, 0.883], ["O", 0.183, 0.2477, 0.7424], ["O", 0.8165, 0.6523, 0.6392], ["Al", 0.8588, 0.5022, 0.6596], ["Mg", 0.0333, 0.5666, 0.7272], ["O", 0.3359, 0.6724, 0.6369], ["Al", 0.7477, 0.635, 0.875], ["O", 0.6394, 0.1156, 0.9077], ["Al", 0.6883, 0.1756, 0.6628], ["O", 0.2905, 0.7306, 0.8033], ["Al", 0.0444, 0.9101, 0.8327], ["N", 0.3104, 0.1641, 0.9612], ["Al", 0.0087, 0.1085, 0.7312], ["Al", 0.6528, 0.687, 0.6608], ["O", 0.5472, 0.341, 0.7499], ["Al", 0.7193, 0.0579, 0.7621], ["O", 0.558, 0.2021, 0.6861], ["Al", 0.0026, 0.3501, 0.6583], ["O", 0.6391, 0.1343, 0.7415], ["Mg", 0.9062, 0.4136, 0.8696], ["N", 0.0503, 0.5963, 0.8492], ["O", 0.3506, 0.0563, 0.7326], ["O", 0.7903, 0.8775, 0.7961], ["Mg", 0.1722, 0.6723, 0.6605], ["O", 0.0127, 0.5053, 0.9643], ["Mg", 0.4267, 0.3939, 0.8781], ["Mg", 0.1667, 0.1557, 0.665], ["N", 0.0042, 0.5053, 0.6382], ["Mg", 0.161, 0.7959, 0.8791], ["Mg", 0.9912, 0.8273, 0.9464], ["Mg", 0.9884, 0.8266, 0.6621], ["Al", 0.1912, 0.589, 0.8294], ["Al", 0.7022, 0.5266, 0.9457], ["O", 0.9834, 0.9829, 0.9651], ["O", 0.1702, 0.4275, 0.8088], ["Mg", 0.2599, 0.0525, 0.922], ["Al", 0.6924, 0.0044, 0.8845], ["O", 0.8094, 0.8149, 0.6852], ["N", 0.1969, 0.5106, 0.7403], ["O", 0.2036, 0.6731, 0.9134], ["Mg", 0.6109, 0.3347, 0.8359], ["Mg", 0.1877, 0.259, 0.8292], ["Al", 0.9693, 0.9493, 0.8852], ["O", 0.1462, 0.9709, 0.6882], ["O", 0.6583, 0.8175, 0.963], ["Al", 0.4908, 0.1262, 0.8884]]}, "definitions": "The barrier for holes is the channel's valence edge less the insulator's, and that for electrons is the insulator's conduction edge less the channel's. By our own rule, the glass's valence edge passes over one filled level for every 20 anions, which in oxides usually puts it 0.2 to 0.7 eV under the highest, and with nitrogen can put it further. Its conduction edge passes over up to as many empty levels that are spread over fewer than ten atoms.", "run_times": ["r²SCAN and HSE06 on the channel's crystal (8 atoms): 8 s on 16 vCPUs (Intel Xeon).", "melt, quench and vibrations of the glass with PET-MAD, 6 runs (136 atoms): 2,741 to 2,899 s each on 4 vCPUs (AMD EPYC).", "r²SCAN relaxation of the glass in the DFT code, 6 runs (136 atoms): 230 to 442 s each on 16 vCPUs (Intel Xeon).", "levels of the glass in the DFT code, once with HSE06 and twice with dielectric-dependent PBE0, 6 runs (136 atoms): 457 to 921 s each on 16 vCPUs (Intel Xeon).", "melt and quench of the insulator on the channel with PET-MAD, 10 runs (304 atoms): 1,150 to 2,002 s each on 16 vCPUs (AMD EPYC).", "r²SCAN relaxation of the stack in the DFT code, 10 runs (400 atoms): 253 to 696 s each on 16 vCPUs (Intel Xeon)."]}